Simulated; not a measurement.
{"formula": "Ba3Sc2O5F2", "space_group": "I4/mmm", "property": "lattice thermal conductivity", "of": {"temperature_K": 600}, "method": {"name": "the phonons' Boltzmann equation with three-phonon, four-phonon and isotope scattering, and wave-like tunnelling between branches, on forces from r²SCAN", "program": "The DFT code, phono3py 4.13 and FourPhonon 1.3, with our own scripts for the force constants", "known_error": "In our tests near 300 K, some in PBEsol, crystals that were too anharmonic for this method or had imaginary modes came out at 0.3 to 4 times the measured value."}, "notes": ["The crystal is taken as perfectly ordered, and any mixing of its elements on one kind of site, as in a solid solution, would usually lower the conductivity, and greatly if their masses differ widely.", "An element's sites are numbered in the order in which the structure lists them.", "Wavevectors q are in the reciprocal axes of the conventional cell.", "The remaining notes are on the crystal's structure and ground state.", "The gap in r²SCAN is typically 20 to 30% too narrow, by our tests."], "caution": "Some of these results are doubtful; see the notes after them.", "structure": {"cell": {"a": 4.154, "c": 22.146}, "sites": [["Ba", "2a", 0, 0, 0], ["Ba", "4e", 0, 0, 0.1755], ["Sc", "4e", 0, 0, 0.4097], ["O", "2b", 0, 0, 0.5], ["O", "8g", 0, 0.5, 0.1014], ["F", "4e", 0, 0, 0.2998]], "relaxed_in": "r²SCAN", "starting_structure": "a calculated one, made by putting other elements into a structure from the Materials Project or the Crystallography Open Database and relaxing it with the learned potential PET-OMat"}, "values": {"conductivity_W_per_m_K": null}, "ground_state": {"method": "r²SCAN", "program": "dft", "energy_above_hull_meV_per_atom": 0, "magnetic_order": "none"}, "notes_on_the_results": {"notes": ["The conductivity isn't settled, since at 600 K the calculated widths of its phonons are on average 8.9% of their frequencies, and we trust this perturbation theory only up to 8%. Without four-phonon scattering, whose calculated rates are unsure once they are so high, the mean width would be 4.8%. The fitted force constants give no imaginary phonon.", "The solution itself came to 2.00 W/(m K), as a mean over directions. That and the figures below may be far off, and count as no values. In our tests, crystals that were too anharmonic mostly came out at 0.4 to 0.9 times their measured conductivities, but CuI at 4 times. The force constants were fitted to the forces in 76 randomly displaced supercells, with Born charges found by perturbation theory with r²SCAN.", "By direction, the solution came to 2.41 W/(m K) in the plane of a and b, and 1.18 along c.", "The heat capacity is 2.49 MJ/(m³ K). In displacements as large as classical thermal motion's, the cubic forces are 21% of the harmonic ones. The strongest bonds set that figure, which says little of a loosely held atom. Over all the modes, most of which carry little heat, the phonons' widths are on average 8.9% of their frequencies, and would be 4.8% without four-phonon scattering. Four-phonon collisions make 19% of the scattering of those that carry the heat.", "Half of the heat is carried by phonons below 63 cm⁻¹, and nine tenths below 351, in a spectrum that reaches 746. Half is carried by free paths of over 5.2 nm, in modes that hold 1.4% of the heat capacity. Half is carried by phonons that are faster than 2.6 km/s, and half by those that live longer than 2.4 ps. These medians follow whichever modes still carry the heat, so more scattering can raise them. Those figures are of the mean over directions. In the worst one, half of the heat is carried by modes that hold 0.04% of the heat capacity, and the carriers' velocities have a median component that way of 2.3 km/s, and their lifetimes a median of 8.4 ps. In the best, those are 1.6%, 2.2 km/s and 1.8 ps.", "By frequency, in steps of 50 cm⁻¹ from zero, the shares of the heat are 41, 18, 3, 2, 5, 10, 9, 4 and 2%, with 4% above 450. By branch, counted from the lowest at each wavevector, the first 6 carry 18, 19, 16, 2, 1 and 1%, and the other 30 together 42%.", "These are the 8 modes with the largest shares of the heat on this mesh of 726 wavevectors, each with its number of equivalent wavevectors, its frequency, speed and lifetime, and their joint share: branch 3 at q = (1/11, 0, 0), ×4, 41 cm⁻¹, 5.3 km/s, 11 ps, 5.3%; branch 3 at q = (1/11, 0, 1/3), ×8, 45 cm⁻¹, 4.7 km/s, 7.9 ps, 4.6%; branch 2 at q = (0, 0, 1/3), ×2, 12 cm⁻¹, 2.3 km/s, 120 ps, 3.3%; branch 1 at q = (0, 0, 1/3), ×2, 12 cm⁻¹, 2.3 km/s, 120 ps, 3.3%; branch 2 at q = (1/11, 0, 1/3), ×8, 30 cm⁻¹, 3.3 km/s, 10 ps, 3.0%; branch 1 at q = (1/11, 0, 0), ×4, 19 cm⁻¹, 2.7 km/s, 22 ps, 2.6%; branch 2 at q = (1/11, 0, 0), ×4, 27 cm⁻¹, 3.5 km/s, 12 ps, 2.4%; branch 2 at q = (1/11, 1/11, 1/3), ×8, 33 cm⁻¹, 2.6 km/s, 12 ps, 1.8%. The modes nearest Γ also stand for the longer waves that the mesh misses, so their shares, and those of the lowest frequencies, depend on the mesh. The four-phonon rates are sampled at random, so the lifetime and share of a mode that is scattered mostly that way can be far off.", "It would be 22% higher without four-phonon scattering, the same with one isotope of each element, and 1% lower by relaxation times, which treat every collision as resisting the flow. Tunnelling between modes gives 24% of it, or 0.49 W/(m K), which is left out of the shares of the heat above. Our own correction for the longest sound waves, which phono3py's mesh samples poorly, gives 9% of the conductivity. In grains of 100 nm, whose walls scatter every phonon, it is 1.74 W/(m K), or 87% as much. That includes 0.49 W/(m K) of tunnelling, which was calculated again with the walls' scattering added to the modes' widths. Of the heat in those grains, tunnelling aside, half is carried below 90 cm⁻¹ and nine tenths below 375, and the lowest three branches carry 44%. With tunnelling, the conductivity within such a grain is 2.17 W/(m K) along a, 2.17 along b and 0.89 along c. Tunnelling isn't calculated again for the mean values without four-phonon scattering and with one isotope of each element, but is held at 0.49 W/(m K).", "By the fitted force constants, the lowest optical mode at Γ is 63 cm⁻¹, moving the atoms mostly perpendicular to c, with 80% of its kinetic energy on Ba (80% on Ba2); and the lowest mode of the waves that double the cell, at the zone-boundary point q = (0, 0, 1), is 27 cm⁻¹, moving the atoms mostly perpendicular to c, with 68% of its kinetic energy on Ba (39% on Ba2 and 29% on Ba1), 15% on Sc and 13% on O (11% on O2). Under 40 cm⁻¹ the fit can be off by tens of cm⁻¹, and can hide a weak instability. A mode can be low because its atoms are heavy, so these shares needn't show which atom is held most loosely.", "At 600 K its phonons are strongly damped. Heat then also shifts their frequencies, which is left out, and can change the value by a third or more.", "A separate calculation of its harmonic spectrum, by frozen waves, found no imaginary mode at its own wavevectors."]}, "run_times": {"this_property": ["Drawing of randomly displaced supercells: 1 s on 4 vCPUs (AMD EPYC).", "r²SCAN single point, 40 runs: from 12 s (48 atoms, 3 k-points) to 28 s (36 atoms, 12 k-points) on 4 vCPUs (AMD EPYC), summing to 14 min.", "r²SCAN single point, 40 runs: from 9 s (48 atoms, 2×2×2 k-mesh) to 25 s (60 atoms, 2×2×2 k-mesh) on 16 vCPUs, summing to 8.9 min.", "r²SCAN DFPT permittivity and Born charges with their ground state (12 atoms, 49 k-points, further k-points of its own for the field's response): 19 s on 4 vCPUs (AMD EPYC).", "phono3py and FourPhonon, phonon Boltzmann transport with three-phonon scattering and randomly sampled four-phonon processes, after a fit of force constants to given forces (12 atoms, 726 three-phonon q-points): 4.8 min on 16 vCPUs (AMD EPYC).", "Together these used 4.7 vCPU-hours."]}}